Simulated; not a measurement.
{"formula": "ZnO", "space_group": "Pbca", "property": "elastic stiffness", "method": {"name": "r²SCAN, from the stresses under strains of about 1% with the atoms relaxed, at 0 K", "program": "dft", "known_error": "In our tests of r²SCAN on semiconductors and insulators without moments, the bulk modulus was typically 6% from the measured one (167 crystals), and the shear modulus 4%, mostly too high (57)."}, "notes": ["The constants are the independent ones, in Voigt's notation, with x along a and y in the plane of a and b.", "The first three moduli are a polycrystal's, as Hill's means of Reuss's and Voigt's bounds, and they give the sound speeds and the Debye temperature. The hydrostatic bulk modulus is a single crystal's, in the limit of zero pressure. The minimum conductivity is Cahill's estimate of what vibrations alone would carry in the same solid fully disordered, at high temperature, and isn't the crystal's.", "An elastically stable crystal can still have unstable vibrations.", "The remaining notes are on the crystal's structure and ground state.", "The gap of an oxide of Zn, Cd, In or tetravalent Sn in r²SCAN is often half the real one."], "caution": "The crystal's structure or ground state is in some doubt; see the notes after the results.", "values": {"bulk_modulus_GPa": 136, "shear_modulus_GPa": 34.9, "young_modulus_GPa": 96.4, "poisson_ratio": 0.38, "elastically_stable": true, "elastic_constants_GPa": {"C11": 142, "C12": 109, "C13": 113, "C22": 187, "C23": 137, "C33": 228, "C44": 34.1, "C55": 37.7, "C66": 39.6}, "density_g_per_cm3": 5.47, "hydrostatic_bulk_modulus_GPa": 131, "bulk_modulus_bounds_GPa": [131, 142], "shear_modulus_bounds_GPa": [34.3, 35.5], "universal_anisotropy_index": 0.25, "bulk_over_shear_modulus": 3.91, "young_moduli_along_x_y_z_GPa": [70.0, 84.4, 114], "linear_compressibilities_along_x_y_z_per_TPa": [4.96, 1.87, 0.81], "longitudinal_sound_speed_km_per_s": 5.78, "transverse_sound_speed_km_per_s": 2.53, "mean_sound_speed_km_per_s": 2.85, "debye_temperature_K": 367, "minimum_lattice_thermal_conductivity_W_per_m_K": 1.1}, "measured": ["Measured on ZnO (wurtzite, P63mc): Debye temperature 416 K (extrapolated to 0 K).", "Measured on ZnO (wurtzite, P63mc): Debye temperature 416 K (calorimetric, low-temperature limit).", "Measured on ZnO (wurtzite, P63mc): Poisson's ratio 0.353 (Voigt average from measured single-crystal stiffnesses).", "Measured on ZnO (P63mc): Poisson's ratio 0.345 (isotropic average of measured elastic constants).", "Measured on ZnO (hexagonal, P63mc): Poisson's ratio 0.358 (polycrystal, 293 K).", "Measured on ZnO (hexagonal, P63mc): Young's modulus 122 GPa (polycrystal, 293 K).", "Measured on ZnO (P63mc): Young's modulus 127 GPa.", "Measured on ZnO (wurtzite (B4), P63mc): bulk modulus 136 GPa (powder, 300 K, high-pressure XRD).", "Measured on ZnO (P63mc): bulk modulus 144 GPa.", "Measured on ZnO (zincite, P63mc): bulk modulus 143.5 GPa (single crystal, 298 K, adiabatic).", "Measured on ZnO (phase not stated): density 5.68 g/cm³ (single crystal, hexagonal, class 6mm).", "Measured on ZnO (P63mc): density 5.61 g/cm³ (theoretical density).", "Measured on ZnO (zincite, P63mc): density 5.6 g/cm³.", "Measured on ZnO (P63mc): longitudinal speed of sound 6350 m/s.", "Measured on ZnO (P63mc): longitudinal speed of sound 6.35 km/s.", "Measured on ZnO (hexagonal, point group 6mm, P63mc): longitudinal speed of sound 6400 m/s, or 6.4 km/s (single crystal, extensional mode).", "Measured on ZnO (zincite, P63mc): shear modulus 46.3 GPa (single crystal, 298 K, constant electric field).", "Measured on ZnO (P63mc): shear modulus 44.3 GPa.", "Measured on ZnO (wurtzite, P63mc): shear modulus 46 GPa (Voigt average from measured single-crystal stiffnesses).", "Measured on ZnO (P63mc): transverse speed of sound 2945 m/s (single crystal, thickness shear mode).", "Measured on ZnO (zincite, P63mc): transverse speed of sound 2.95 km/s.", "Measured on ZnO (P63mc): transverse speed of sound 2.86 km/s (298 K)."], "structure": {"cell": {"a": 5.454, "b": 6.428, "c": 5.64}, "sites": [["Zn", "8c", 0.1834, 0.1341, 0.0898], ["O", "8c", 0.1868, 0.6322, 0.4096]], "relaxed_in": "r²SCAN", "starting_structure": "a calculated one from the Alexandria database"}, "ground_state": {"method": "r²SCAN", "program": "dft", "energy_above_hull_meV_per_atom": 37, "magnetic_order": "none"}, "notes_on_the_results": {"notes": ["The remaining notes are on the crystal's structure and ground state.", "The crystal lies 37 meV per atom above another structure of this formula, a measured one (COD 2300450) in space group P6_3mc."]}, "run_times": {"this_property": ["r²SCAN relaxation in a fixed cell for the elastic constants, 7 runs (16 atoms, 96 k-points): from 6 s (1 step) to 28 s (4 steps) on 16 vCPUs, summing to 1.8 min."]}}